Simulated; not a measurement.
{"formula": "YZrRh", "space_group": "Pmmn", "property": "electric field gradients and quadrupole couplings", "method": {"name": "r²SCAN", "program": "dft", "known_error": "In our tests on 74 crystals, 83 quadrupole couplings of various elements lay typically 10% from the measured ones, and within 25% four times in five, though small ones can be far off."}, "notes": ["The gradients are for atoms at rest. Vzz is the tensor's principal value of largest size. A coupling is the size of eQVzz/h, for the isotope's tabulated quadrupole moment Q (Stone, IAEA, INDC(NDS)-0833, 2021)."], "caution": "Some of these results are doubtful; see the notes after them.", "structure": {"origin_choice": 2, "cell": {"a": 3.602, "b": 4.867, "c": 7.648}, "sites": [["Y", "2a", 0.25, 0.25, 0.143], ["Zr", "2b", 0.25, 0.75, 0.4684], ["Rh", "2a", 0.25, 0.25, 0.7755]], "relaxed_in": "r²SCAN", "starting_structure": "a calculated one from the Alexandria database"}, "values": {"sites": {"Y": {"Vzz_1e21_V_per_m2": -4.2, "asymmetry": 0.21}, "Zr": {"Vzz_1e21_V_per_m2": 4.92, "asymmetry": 0.1, "Vzz_axis": "along b", "isotope": "91Zr", "quadrupole_coupling_size_MHz": 20.9, "highest_NQR_line_MHz": 6.27}, "Rh": {"Vzz_1e21_V_per_m2": -13.5, "asymmetry": 0.1}}}, "ground_state": {"method": "r²SCAN", "program": "dft", "energy_above_hull_meV_per_atom": 85, "magnetic_order": "none"}, "notes_on_the_results": {"notes": ["At Y and Rh, a coarser mesh of k-points may change the gradient by up to a quarter, or by 0.04 × 10²¹ V/m² where it is small.", "The remaining notes are on the crystal's structure and ground state.", "The crystal lies 85 meV per atom above another structure of this formula, one built by analogy with a form of YRhGe, in space group Pnma."]}, "run_times": {"this_property": ["r²SCAN single point with electric field gradients (6 atoms, 2,992 k-points): 39 s on 16 vCPUs (Intel Xeon).", "r²SCAN single point with electric field gradients (6 atoms, 1,386 k-points): 38 s on 4 vCPUs (Intel Xeon).", "Together these used 13 vCPU-minutes."]}}